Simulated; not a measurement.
{"formula": "ZnGeF4", "space_group": "C2/c", "property": "one free layer's structure and bands, and the energy to peel it off the crystal", "method": {"name": "r²SCAN+rVV10, with HSE06 for the gap that is marked so", "program": "dft", "known_error": "In our tests its exfoliation energies lay within the wide scatter of measurements for three crystals and 35% under the one measurement for a fourth, the gaps of 11 monolayers were on average a fifth narrower than tunnelling spectra give on a substrate (which itself narrows them), and the ionisation energies of three dichalcogenides were within 0.15 eV of the usual values on a substrate, so that with the narrow gaps their affinities came out 0.4 to 0.6 eV too large, while wide-gap BN's ionisation energy was 1.5 eV too small. Those tests were all without HSE06."}, "notes": ["Here k is in the reciprocal vectors of the layer's cell.", "The layer's values leave out spin–orbit coupling.", "The layer was relaxed with about 14 Å of vacuum between its images, keeping its symmetry, and wasn't tested for distortions or unstable vibrations. Its cell is converged to about 0.3% by its stress, with any steps made between relaxations in fixed cells.", "The space group and the ground state are the bulk crystal's, as are the sizes of the errors in the later notes, though their warnings about the method hold for the layer too.", "The remaining notes are on the crystal's structure and ground state.", "The gap of a halide in r²SCAN+rVV10 is typically 25 to 35% too narrow, by our tests."], "caution": "Some of these results are doubtful; see the notes after them.", "values": {"exfoliation_energy_meV_per_Å2": 11.7, "exfoliation_energy_meV_per_atom": 23, "exfoliation_energy_from_a_better_stacking_meV_per_Å2": 14.1, "layer_band_gap_eV": 4.14, "layer_gap_is_direct": true, "layer_valence_top_at": "k = (0.5, 0)", "layer_conduction_bottom_at": "k = (0.5, 0)", "layer_band_gap_hse06_eV": 5.12, "layer_ionisation_energy_eV": 6.8, "layer_electron_affinity_eV": 2.66, "layer_magnetic_order": "none", "layer_thickness_between_outermost_nuclei_Å": 4.44, "layer_strain_when_freed_percent": {"least": -0.8, "greatest": 0.0}, "layer_spacing_in_the_crystal_Å": 6.96, "shortest_contact_between_layers_Å": 3.42}, "structure": {"free_layer": {"layer_group_in_its_standard_setting": "p112/a", "cell": {"a": 4.484, "b": 5.203, "gamma": 92.83}, "columns": ["element", "x", "y", "height_Å"], "atoms": [["Zn", 0.5, 0.25, -0.84], ["Zn", 0.5, 0.75, 0.84], ["Ge", 0.0, 0.75, -2.22], ["Ge", 0.0, 0.25, 2.22], ["F", 0.2425, 0.4333, -1.974], ["F", 0.7575, 0.0667, -1.974], ["F", 0.2493, 0.8964, -0.761], ["F", 0.7507, 0.6036, -0.761], ["F", 0.2493, 0.3964, 0.761], ["F", 0.7507, 0.1036, 0.761], ["F", 0.2425, 0.9333, 1.974], ["F", 0.7575, 0.5667, 1.974]], "relaxed_in": "r²SCAN+rVV10"}, "bulk_crystal": {"cell": {"a": 6.722, "b": 13.923, "c": 4.52, "beta": 129.4}, "sites": [["Zn", "4e", 0, 0.1885, 0.25], ["Ge", "4e", 0, 0.5921, 0.25], ["F", "8f", 0.1464, 0.3041, 0.6452], ["F", "8f", 0.181, 0.1085, 0.6918]], "relaxed_in": "r²SCAN+rVV10", "starting_structure": "a calculated one from the Alexandria database"}}, "ground_state": {"method": "r²SCAN+rVV10", "program": "dft", "energy_above_hull_meV_per_atom": 136, "magnetic_order": "none"}, "notes_on_the_results": {"notes": ["By an estimate from runs of rigid layers, the crystal would gain 2.4 meV/Å² by sliding its layers to another stacking.", "Where the edges lie is less sure than the gap, since other valleys may come close.", "In HSE06, by the DFT code, at the same positions and without spin–orbit coupling, the layer's gap is 5.12 eV, direct or nearly so. The crystal's gap in HSE06 is 3.98 eV.", "The shortest contact between the crystal's layers is Ge–Ge, which may be partly a chemical bond, unlike those in the van der Waals crystals of our tests."]}, "run_times": {"this_property": ["r²SCAN+rVV10 single point, 8 runs (12 atoms): from 14 s to 17 s (both of those: 100 k-points) on 4 vCPUs (AMD EPYC), summing to 2.1 min.", "r²SCAN+rVV10 relaxation in a fixed cell, 5 runs (12 atoms, 25 k-points, cell with vacuum): from 8 s (5 steps) to 13 s (6 steps) on 16 vCPUs (AMD EPYC), summing to 51 s.", "r²SCAN+rVV10 single point with band energies (12 atoms, 25 k-points, bands at 54 k-points, cell with vacuum): 12 s on 16 vCPUs (AMD EPYC).", "r²SCAN+rVV10 single point with band energies (12 atoms, 25 k-points, bands at 5 k-points, cell with vacuum): 14 s on 4 vCPUs (AMD EPYC).", "HSE06 single point with band energies, 2 runs (12 atoms): 14 s (32 k-points, bands at 5 k-points) and 16 s (15 k-points, bands at 2 k-points, cell with vacuum) on 16 vCPUs (AMD EPYC).", "Together these used 34 vCPU-minutes."]}}